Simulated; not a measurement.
{"material": "amorphous SiO₂/largely crystalline HfO₂ with an oxide layer of 75% Sc and 25% Ti", "family": "dipole layers between amorphous silica and largely crystalline hafnia", "design": {"dopant": "Ti", "codopant": "Sc", "share": 75}, "added_cations_1e14_per_cm2": {"Sc": 5.44, "Ti": 1.81}, "method": "Learned potentials made this structure. NEP89 quenched the two films, and PET-MAD relaxed them, and then, with every mass set to 25 u, melted the middle of the stack at 5000 K, held it at 3200 K for 4.5 ps, cooled it to 1400 K in 9 ps and then to 100 K, and relaxed it. r²SCAN at 500 eV (PAW, Γ point, dipole correction) then relaxed it for up to 12 steps, towards 0.12 eV/Å. Atoms tagged 0 stayed where the potentials put them, and those tagged 2 moved as one body. The undoped stacks' and crystalline oxides' values were calculated beforehand in the DFT code, with the same PAW files. A threshold shift is the vacuum step of a blank, which is the same stack with a layer of HfO₂, less this stack's.", "check_against_measurements": "This method missed its check: for six elements, differences between mean shifts were 0.32 V off, where 0.25 was allowed and predicting no change gives 0.44. That supports a large change's direction, and not its size. The other quantities are unchecked. Measured with Sc alone, in other stacks: −0.05 V for a whole film of its oxide, with fixed charge taken out (Adachi et al., ECS Transactions 11(4), 157, 2007). Measured with Ti alone, in other stacks: about +0.25 V for 1 nm of its oxide (Maeng et al., Applied Physics Letters 96, 082905, 2010).", "limits": "There is no silicon channel, gate metal or fixed charge, and the layer was put at the interface by hand. The potentials have no explicit long-range electrostatics. PET-MAD's energies favour large dipoles more than r²SCAN's do, so it probably exaggerates differences between layers. The slab's free faces can set its gap. The melt's height is fixed by an assumed volume for each oxide, which the added thickness mostly repeats.", "note": "This is one small glass. Its step scatters from glass to glass by 0.6 to 1.2 V, depending on the layer, so only the mean of many is a prediction. A state's shares are as the DFT code divides it among the atoms, and another division would give other shares.", "zero_of_the_shifts": "The blank only adds HfO₂ to HfO₂, which should shift nothing, yet its vacuum step lies 0.26 ± 0.05 V from that of the stack with no layer, for an unknown cause. So the zero of these shifts is unsure by about that much, and those from the blank were mostly more negative than the measured ones. This layer's mean shift is negative from the blank and positive from the stack with no layer, so the calculation doesn't show which way it moves a threshold.", "threshold_shift_of_all_cells_V": {"mean": -0.134, "standard_error": 0.06, "cells": 128, "mean_from_the_stack_with_no_layer": 0.131}, "r2SCAN": {"vacuum_step_hafnia_less_silica_eV": -1.771, "slab_gap_eV": 3.463, "highest_filled_state_shares": {"O": 0.93, "Si": 0.0, "Hf": 0.05, "Sc": 0.02, "Ti": 0.0}, "lowest_empty_state_shares": {"O": 0.2, "Si": 0.0, "Hf": 0.03, "Sc": 0.04, "Ti": 0.74}, "threshold_shift_V": -0.173, "largest_force_left_eV_per_angstrom": 0.493, "dopants": {"Sc": {"effective_coordination_number": 4.57, "oxygen_bond_angstrom": 2.058, "share_of_its_oxygens_on_Si": 0.29, "share_of_its_oxygens_on_Hf": 0.75}, "Ti": {"effective_coordination_number": 4.52, "oxygen_bond_angstrom": 1.893, "share_of_its_oxygens_on_Si": 0.25, "share_of_its_oxygens_on_Hf": 0.38}}, "Si_O_Si_bridges": 41, "oxygens_on_one_Si": 14, "O_O_bonds": 0}, "structure_from_the_learned_potentials": {"cell_angstrom": [10.5, 10.5, 29.0], "elements": "O O O O O Si Si O Si Si Si Si O O O O O O Si O O O Si O Si Si O Si Si O O O O O O Si O O O O Si O O O O Si Si Si O O O Si Si Si O O O O O O O Si O O O Si O O Si Si O O Hf Hf O Hf Hf O Hf O O O O O Hf O O O O Hf O O Hf Hf Hf Hf Hf O Hf O O Hf Hf O O O O O O O O Hf O O Hf O Hf O O O O O Hf O O Hf O O O O O Hf O O O O Hf O Hf O O O Hf O Sc O O O O Sc Ti Ti O O Sc Sc O O O Sc O O Sc O O", "tags": "111000101010110100111100010011000101110011101011010100111101110001110000212121122211121111122121111122212111222222222221211111122122211121121222111111111111111111111", "positions_angstrom": [[7.353, 1.046, 9.362], [0.988, 7.978, 9.529], [8.185, 8.138, 12.258], [3.056, 2.138, 5.364], [9.836, 2.84, 7.656], [6.588, 8.017, 8.613], [8.455, 5.131, 11.142], [6.633, 6.939, 7.409], [2.607, 8.197, 9.333], [5.746, 5.693, 6.921], [1.506, 3.139, 16.582], [9.728, 3.36, 6.102], [9.024, 10.124, 10.654], [2.923, 1.325, 14.135], [7.892, 8.933, 8.458], [2.566, 1.536, 11.552], [4.562, 0.267, 6.531], [6.863, 2.815, 7.596], [6.885, 7.405, 11.683], [0.911, 3.546, 11.512], [8.168, 3.756, 10.308], [6.499, 7.528, 10.114], [1.737, 2.535, 6.197], [1.404, 1.349, 7.273], [3.181, 6.99, 6.776], [0.281, 6.535, 9.895], [0.522, 5.616, 8.606], [4.098, 9.515, 7.398], [8.933, 0.605, 11.944], [3.277, 9.764, 12.421], [2.936, 9.624, 8.549], [5.341, 8.984, 8.287], [10.031, 4.957, 6.227], [10.417, 1.242, 12.236], [1.696, 6.51, 6.375], [1.045, 1.974, 11.272], [3.371, 7.902, 10.719], [3.599, 7.328, 13.445], [3.284, 7.019, 8.411], [5.412, 4.876, 8.282], [3.524, 0.857, 12.702], [0.592, 1.662, 9.75], [5.542, 8.191, 12.336], [1.871, 3.975, 6.966], [6.441, 4.736, 15.719], [6.883, 3.196, 6.002], [0.632, 4.907, 12.318], [5.656, 10.466, 18.788], [3.531, 8.483, 6.275], [5.397, 9.505, 20.091], [0.426, 2.668, 5.241], [3.853, 8.302, 12.181], [5.512, 3.273, 8.396], [0.095, 1.511, 8.229], [9.189, 6.263, 10.2], [7.085, 5.76, 11.752], [0.545, 2.448, 15.523], [9.435, 4.94, 12.495], [6.562, 4.777, 5.872], [5.113, 1.126, 12.691], [7.909, 2.323, 14.476], [8.386, 10.309, 9.164], [9.449, 0.382, 8.131], [4.343, 6.039, 6.196], [8.344, 2.953, 5.394], [7.249, 2.367, 10.33], [5.739, 2.868, 9.953], [8.47, 10.494, 13.352], [0.892, 5.282, 7.067], [4.426, 1.811, 6.154], [4.299, 2.592, 7.578], [5.72, 2.302, 5.306], [7.368, 1.748, 23.328], [0.42, 2.545, 19.664], [2.115, 0.605, 23.748], [0.227, 7.817, 19.631], [3.867, 1.755, 23.328], [7.075, 9.753, 18.316], [9.108, 0.078, 18.322], [2.112, 5.858, 23.756], [0.365, 3.008, 21.749], [9.115, 8.298, 23.697], [7.436, 6.674, 17.823], [0.301, 6.271, 18.177], [3.931, 3.037, 19.609], [5.62, 0.605, 23.751], [0.704, 3.615, 17.99], [8.504, 1.348, 16.855], [9.003, 4.577, 16.295], [7.368, 2.868, 19.728], [2.094, 10.027, 16.459], [0.363, 5.534, 21.941], [3.863, 7.008, 23.326], [8.959, 5.334, 18.15], [9.116, 9.666, 22.219], [7.15, 2.986, 16.187], [7.298, 7.9, 19.529], [5.655, 3.954, 20.236], [5.381, 7.942, 14.603], [2.031, 6.8, 20.02], [9.113, 5.856, 23.759], [0.364, 1.751, 23.329], [5.616, 9.67, 22.223], [9.122, 9.34, 20.056], [5.615, 5.861, 23.755], [2.142, 9.342, 19.889], [7.022, 9.311, 14.987], [2.363, 1.692, 19.803], [7.368, 0.283, 21.931], [5.614, 3.047, 23.703], [9.116, 3.043, 23.711], [2.114, 9.672, 22.219], [2.112, 8.3, 23.692], [0.364, 8.26, 21.739], [7.366, 7.006, 23.328], [0.364, 0.287, 21.933], [9.115, 4.416, 22.236], [7.374, 3.006, 21.75], [5.611, 8.301, 23.698], [5.545, 6.962, 19.569], [3.866, 8.26, 21.74], [7.254, 3.92, 18.088], [2.171, 5.436, 18.365], [2.178, 4.17, 20.062], [10.408, 8.915, 17.875], [3.745, 0.726, 15.812], [2.716, 2.11, 17.08], [7.37, 8.255, 21.741], [3.864, 5.533, 21.943], [3.44, 6.941, 17.95], [3.868, 0.286, 21.935], [5.615, 4.421, 22.233], [2.117, 3.046, 23.703], [1.578, 7.453, 15.576], [9.176, 4.084, 19.93], [2.161, 4.622, 16.305], [0.363, 7.008, 23.325], [8.972, 6.8, 19.842], [3.718, 7.9, 19.65], [9.114, 0.6, 23.749], [9.981, 9.766, 15.164], [7.367, 5.532, 21.942], [2.112, 4.419, 22.232], [3.867, 3.008, 21.746], [2.228, 0.237, 18.422], [0.396, 0.972, 18.376], [4.067, 4.396, 18.188], [7.757, 1.736, 11.734], [7.056, 6.966, 14.174], [8.361, 5.55, 14.693], [8.446, 8.522, 14.129], [0.715, 8.846, 16.136], [1.406, 5.098, 13.662], [4.328, 10.321, 17.878], [5.497, 5.741, 17.377], [9.563, 1.274, 15.038], [5.77, 1.555, 19.189], [9.409, 7.223, 14.948], [8.916, 1.544, 19.724], [6.461, 0.699, 14.088], [4.607, 6.611, 15.785], [4.652, 9.796, 14.828], [2.646, 6.056, 14.868], [5.602, 1.7, 15.786], [1.02, 6.076, 11.251]]}, "structure_after_r2SCAN": {"cell_angstrom": [10.5, 10.5, 29.0], "elements": "O O O O O Si Si O Si Si Si Si O O O O O O Si O O O Si O Si Si O Si Si O O O O O O Si O O O O Si O O O O Si Si Si O O O Si Si Si O O O O O O O Si O O O Si O O Si Si O O Hf Hf O Hf Hf O Hf O O O O O Hf O O O O Hf O O Hf Hf Hf Hf Hf O Hf O O Hf Hf O O O O O O O O Hf O O Hf O Hf O O O O O Hf O O Hf O O O O O Hf O O O O Hf O Hf O O O Hf O Sc O O O O Sc Ti Ti O O Sc Sc O O O Sc O O Sc O O", "tags": "111000101010110100111100010011000101110011101011010100111101110001110000212121122211121111122121111122212111222222222221211111122122211121121222111111111111111111111", "positions_angstrom": [[7.335, 1.044, 9.329], [1.004, 7.933, 9.604], [8.062, 7.948, 12.379], [3.056, 2.138, 5.364], [9.836, 2.84, 7.656], [6.588, 8.017, 8.613], [8.4, 5.074, 11.09], [6.633, 6.939, 7.409], [2.618, 8.179, 9.356], [5.746, 5.693, 6.921], [1.115, 2.752, 16.669], [9.728, 3.36, 6.102], [8.854, 10.056, 10.698], [2.598, 0.902, 14.271], [7.892, 8.933, 8.458], [2.326, 1.187, 11.662], [4.562, 0.267, 6.531], [6.863, 2.815, 7.596], [6.778, 7.29, 11.692], [0.915, 3.388, 11.654], [8.154, 3.689, 10.277], [6.489, 7.57, 10.132], [1.737, 2.535, 6.197], [1.404, 1.349, 7.273], [3.181, 6.99, 6.776], [0.282, 6.484, 9.923], [0.522, 5.616, 8.606], [4.098, 9.515, 7.398], [8.702, 0.524, 12.0], [3.034, 9.398, 12.588], [2.936, 9.624, 8.549], [5.341, 8.984, 8.287], [10.031, 4.957, 6.227], [10.184, 1.156, 12.258], [1.696, 6.51, 6.375], [0.884, 1.816, 11.345], [3.384, 7.786, 10.726], [3.515, 6.942, 13.477], [3.284, 7.019, 8.411], [5.412, 4.876, 8.282], [3.235, 0.499, 12.838], [0.521, 1.646, 9.776], [5.43, 7.948, 12.422], [1.871, 3.975, 6.966], [5.334, 4.158, 16.151], [6.883, 3.196, 6.002], [0.549, 4.785, 12.347], [5.12, 9.954, 18.931], [3.531, 8.483, 6.275], [4.877, 9.002, 20.245], [0.426, 2.668, 5.241], [3.729, 8.003, 12.269], [5.512, 3.273, 8.396], [0.095, 1.511, 8.229], [9.175, 6.223, 10.209], [6.998, 5.658, 11.661], [0.115, 2.19, 15.569], [9.347, 4.838, 12.454], [6.562, 4.777, 5.872], [4.813, 0.813, 12.823], [7.399, 2.03, 14.629], [8.371, 10.307, 9.161], [9.449, 0.382, 8.131], [4.343, 6.039, 6.196], [8.344, 2.953, 5.394], [7.197, 2.332, 10.322], [5.698, 2.85, 9.951], [8.171, 10.357, 13.368], [0.892, 5.282, 7.067], [4.426, 1.811, 6.154], [4.299, 2.592, 7.578], [5.72, 2.302, 5.306], [6.814, 1.189, 23.48], [-0.079, 2.103, 19.783], [1.561, 0.045, 23.9], [-0.304, 7.347, 19.742], [3.313, 1.195, 23.48], [6.542, 9.268, 18.445], [8.597, -0.386, 18.417], [1.558, 5.299, 23.908], [-0.189, 2.448, 21.901], [8.561, 7.738, 23.849], [6.86, 6.208, 18.018], [-0.252, 5.828, 18.288], [3.387, 2.51, 19.769], [5.066, 0.045, 23.903], [0.25, 3.174, 18.074], [8.046, 0.856, 16.934], [8.337, 4.366, 16.315], [6.845, 2.336, 19.881], [1.61, 9.628, 16.537], [-0.192, 4.974, 22.093], [3.309, 6.449, 23.478], [8.394, 4.892, 18.309], [8.562, 9.106, 22.371], [6.548, 2.688, 16.309], [6.767, 7.419, 19.684], [5.134, 3.417, 20.372], [5.241, 7.558, 14.703], [1.498, 6.287, 20.164], [8.559, 5.297, 23.911], [-0.19, 1.192, 23.481], [5.062, 9.11, 22.375], [8.588, 8.809, 20.163], [5.061, 5.301, 23.907], [1.552, 8.828, 20.019], [6.845, 8.999, 15.046], [1.831, 1.167, 19.901], [6.814, -0.276, 22.083], [5.06, 2.487, 23.855], [8.562, 2.483, 23.863], [1.56, 9.112, 22.371], [1.558, 7.74, 23.844], [-0.19, 7.7, 21.891], [6.812, 6.446, 23.48], [-0.19, -0.273, 22.085], [8.561, 3.856, 22.388], [6.82, 2.446, 21.902], [5.057, 7.741, 23.85], [4.98, 6.476, 19.743], [3.312, 7.701, 21.892], [6.911, 3.358, 18.228], [1.604, 4.941, 18.548], [1.56, 3.625, 20.239], [9.965, 8.499, 17.951], [3.315, 0.205, 15.956], [2.266, 1.667, 17.159], [6.816, 7.696, 21.893], [3.31, 4.973, 22.095], [2.907, 6.453, 18.084], [3.314, -0.273, 22.087], [5.061, 3.861, 22.385], [1.563, 2.486, 23.855], [1.402, 7.13, 15.743], [8.672, 3.582, 20.098], [1.753, 4.253, 16.429], [-0.191, 6.448, 23.477], [8.434, 6.295, 19.976], [3.162, 7.418, 19.785], [8.56, 0.04, 23.901], [9.702, 9.556, 15.149], [6.813, 4.973, 22.094], [1.558, 3.859, 22.384], [3.313, 2.449, 21.898], [1.633, -0.281, 18.502], [-0.144, 0.567, 18.476], [3.456, 3.946, 18.463], [7.59, 1.696, 11.751], [6.956, 6.53, 14.358], [8.508, 5.399, 14.672], [8.309, 8.429, 14.196], [0.239, 8.356, 16.157], [1.116, 5.034, 13.789], [3.783, 9.777, 18.042], [4.836, 5.387, 17.626], [9.102, 1.02, 15.199], [5.231, 1.043, 19.32], [9.345, 7.123, 15.134], [8.354, 1.004, 19.853], [6.073, 0.372, 14.268], [4.306, 6.504, 15.988], [4.417, 9.386, 14.952], [2.476, 5.736, 15.081], [5.162, 1.228, 15.972], [0.982, 5.931, 11.269]]}, "run_times": ["melt and quench of 2 cells with the learned potential PET-MAD, 64 runs (165 atoms): 2,443 to 5,454 s each on 4 vCPUs (AMD EPYC, Intel Xeon).", "r²SCAN relaxation, 128 runs (165 atoms): 82 to 1,142 s each on 16 vCPUs (AMD EPYC, Intel Xeon).", "HSE06 single point, 4 runs (165 atoms): 401 to 666 s each on 16 vCPUs (AMD EPYC)."]}